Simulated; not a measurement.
{"formula": "SrZr(BO3)2", "space_group": "R-3", "property": "surface energy and band edges", "of": {"face": "(0 1 -1 2)", "termination": "O, with B at 1.16 Å, O at 1.36 Å, O at 2.07 Å and SrZr at 3.01 Å beneath it as cut"}, "method": {"name": "r²SCAN on a slab, with HSE06 for the band edges that are marked so", "program": "dft", "known_error": "In our tests on ten faces, ionisation energies were on average 0.4 eV off in HSE06 and 0.8 in r²SCAN, and up to 1.1 and 1.7 too low (MgO), and seven faces' affinities 0.3 and 0.4 eV off on average, and up to 0.9 and 1.2; the surface energy is untested."}, "notes": ["The band edges are the crystal's own, and leave out the face's states in the gap.", "The cut isn't flat, but goes round some atoms.", "The cut breaks 12.6 Sr–O (2.57 Å) and 6.3 Zr–O (2.09 Å) bonds per nm², for the two new faces together.", "The slab is bare and stoichiometric. A learned potential (PET-OMat) chose its cut and starting positions, from which r²SCAN relaxed it, with its middle held. A reconstruction may have been missed.", "The remaining notes are on the crystal's structure and ground state.", "The gap in r²SCAN is typically 20 to 30% too narrow, by our tests."], "caution": "Some of these results are doubtful; see the notes after them.", "structure": {"cell": {"a": 5.049, "c": 16.655}, "sites": [["Sr", "3a", 0, 0, 0], ["Zr", "3b", 0, 0, 0.5], ["B", "6c", 0, 0, 0.2401], ["O", "18f", 0.0375, 0.4268, 0.908]], "relaxed_in": "r²SCAN", "starting_structure": "a calculated one, made by putting other elements into a structure from the Materials Project or the Crystallography Open Database and relaxing it with the learned potential PET-OMat", "slab": {"atoms": 50, "thickness_A": 19.4, "surface_cell": {"a": 5.05, "b": 6.27, "gamma": 90.0}}}, "values": {"surface_energy_J_per_m2": 0.72, "ionisation_energy_eV": 7.66, "electron_affinity_eV": 2.39, "ionisation_energy_hse06_eV": 8.53, "electron_affinity_hse06_eV": 2.04, "gap_at_face_eV": 5.12, "empty_surface_states_below_conduction_bottom_eV": 0.15, "tensile_surface_stress_averaged_over_directions_N_per_m": 0.4, "outer_atoms_move_out_from_slab_middle_A": {"O": -1.87}}, "ground_state": {"method": "r²SCAN", "program": "dft", "energy_above_hull_meV_per_atom": 0, "magnetic_order": "none"}, "notes_on_the_results": {"notes": ["Relaxing moves O atoms by up to 2.2 Å, so the values are of a face that has rearranged, and may no longer end as it was cut."]}, "run_times": {"this_property": ["The learned potential PET-OMat, first guess at the structure, which DFT may not use (10 atoms): 10 s on 4 vCPUs (Intel Xeon).", "The learned potential PET-OMat, screening and relaxations of candidate slabs, 3 runs (at most 128 atoms): from 93 s (1 face) to 16 min (13 faces) on 16 vCPUs (AMD EPYC), summing to 19 min.", "r²SCAN relaxation in a fixed cell (30 atoms, 12 k-points, cell with vacuum, 6 steps): 4 s on one H100 GPU.", "r²SCAN relaxation in a fixed cell (40 atoms, 8 k-points, cell with vacuum, 7 steps): 27 s on 16 vCPUs (AMD EPYC).", "r²SCAN single point, 4 runs: from 5 s (10 atoms, 96 k-points) to 26 s (40 atoms, 12 k-points, cell with vacuum) on 4 vCPUs, summing to 61 s.", "r²SCAN relaxation in a fixed cell, 4 runs (cell with vacuum): from 35 s (60 atoms, 8 k-points, 7 steps) to 57 s (80 atoms, 8 k-points, 5 steps) on 16 vCPUs (Intel Xeon), summing to 2.9 min.", "r²SCAN single point, 5 runs (cell with vacuum): from 16 s (60 atoms, 6 k-points) to 49 s (80 atoms, 12 k-points) on 16 vCPUs (Intel Xeon), summing to 2.7 min.", "r²SCAN single point, 3 runs: from 13 s (20 atoms, 60 k-points) to 37 s (40 atoms, 6 k-points, cell with vacuum) on 4 vCPUs (Intel Xeon), summing to 69 s.", "r²SCAN single point with band energies, 3 runs (bands at 29 k-points, cell with vacuum): from 54 s (60 atoms, 12 k-points) to 92 s (80 atoms, 12 k-points) on 16 vCPUs (Intel Xeon), summing to 3.5 min.", "r²SCAN single point with band energies, 2 runs (10 atoms, bands at 1 k-point): 4 s (50 k-points) and 5 s (4×4×4 k-mesh) on 4 vCPUs (Intel Xeon).", "HSE06 single point with band energies (10 atoms, 50 k-points, bands at 2 k-points): 12 s on 16 vCPUs (Intel Xeon).", "HSE06 single point, 3 runs (6 k-points, cell with vacuum): from 64 s (30 atoms) to 87 s (60 atoms) on 16 vCPUs (Intel Xeon), summing to 3.8 min.", "Together these used 8.9 vCPU-hours and 4 s of an H100.", "These runs were for 3 cuts of its faces together."]}}